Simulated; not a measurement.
{"formula": "La3CoInS7", "space_group": "P6_3", "property": "altermagnetism and spin splitting", "method": {"name": "r²SCAN", "program": "dft", "known_error": "Its classing of a given order agreed with a second analysis for all 137 antiferromagnets in our tests, so it is as sure as the calculated order and structure."}, "notes": ["The remaining notes are on the crystal's structure and ground state.", "r²SCAN can choose the wrong magnetic order, or give one to a crystal that really has none."], "caution": "The crystal's structure or ground state is in some doubt; see the notes after the results.", "values": {"is_altermagnet": false, "largest_spin_moment_within_a_sphere_μB": 2.47, "best_other_order_less_best_altermagnet_meV_per_magnetic_atom": -9.1}, "structure": {"cell": {"a": 10.155, "c": 6.353}, "sites": [["La", "6c", 0.1515, 0.3736, 0], ["Co", "2a", 0, 0, 0.1869], ["In", "2b", "1/3", "2/3", 0.5713], ["S", "2b", "1/3", "2/3", 0.193], ["S", "6c", 0.0822, 0.5669, 0.7372], ["S", "6c", 0.0942, 0.2243, 0.4191]], "relaxed_in": "r²SCAN", "starting_structure": "a measured one from the Crystallography Open Database"}, "ground_state": {"method": "r²SCAN", "program": "dft", "energy_above_hull_meV_per_atom": 29, "magnetic_order": "antiferromagnetic"}, "notes_on_the_results": {"notes": ["In the calculated order, spins are parallel out to 9.53 Å, and opposed in 2/3 of the Co–Co pairs at 10.16 Å and in 2/3 at 10.64 Å. The real crystal's pattern can be another.", "It isn't an altermagnet, since a translation takes one spin's atoms to the other's, which makes the two spins' bands the same at every k-point. Of the orders that were searched, the best altermagnet lies 9.1 meV per Co higher. That compares the best order of each sort on the structure and k-points of the search's rougher runs, and so leaves out what each gains by relaxing.", "The remaining notes are on the crystal's structure and ground state.", "In its magnetic order, a distortion shifts atoms by up to 0.02 Å, which is averaged out in the structure that is given.", "Without a U, the gap in r²SCAN of a compound with moments on an open d shell can be several times too narrow."]}}